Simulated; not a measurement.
{"formula": "Ca2PtN2", "space_group": "I4/mmm", "property": "effective masses", "method": {"name": "r²SCAN without spin–orbit coupling or phonons, as the bare bands' conductivity masses, averaged over each edge's carriers at 300 K", "program": "The DFT code and BoltzTraP2 26.3.1", "known_error": "Our tests don't cover masses that fail their checks, or that are from a gap under 0.1 eV."}, "notes": ["The remaining notes are on the crystal's structure and ground state.", "The magnetic orders were compared without spin–orbit coupling, which is strong on Pt, and can change which is lowest.", "r²SCAN can choose the wrong magnetic order, or give one to a crystal that really has none."], "caution": "Some of these results are doubtful; see the notes after them.", "values": {"electron_mass_mₑ": null, "hole_mass_mₑ": null}, "structure": {"cell": {"a": 3.59, "c": 12.476}, "sites": [["Ca", "4e", 0, 0, 0.3474], ["Pt", "2a", 0, 0, 0], ["N", "4e", 0, 0, 0.1533]], "relaxed_in": "r²SCAN", "starting_structure": "a calculated one, made by putting other elements into a structure from the Materials Project or the Crystallography Open Database and relaxing it with the learned potential PET-OMat"}, "ground_state": {"method": "r²SCAN", "program": "dft", "energy_above_hull_meV_per_atom": 0, "magnetic_order": "antiferromagnetic"}, "notes_on_the_results": {"notes": ["Carrier masses, by BoltzTraP2 on the DFT code's bands in r²SCAN without spin–orbit coupling, whose gap is 0.10 eV. They are averaged over the carriers in all of a band edge's valleys at 300 K, with one relaxation time, and over magnetic domains. The figures in these notes are only a guide, and aren't given as values.", "Electrons: 2.30 mₑ in the ab plane and 0.40 along c, with a harmonic mean of 0.89. Their density-of-states mass, with all bands and valleys, is 1.16 mₑ. At the edge's own wavevector, the next band of its spin lies 0.50 eV higher. Among the states within 0.1 eV of the edge, that vertical distance falls to about 0.37 eV.", "Holes: 1.54 mₑ in the ab plane and 0.34 along c, with a harmonic mean of 0.70. Their density-of-states mass, with all bands and valleys, is 1.46 mₑ. At the edge's own wavevector, the next band of its spin lies 0.46 eV lower. Among the states within 0.1 eV of the edge, that vertical distance falls to about 0.36 eV.", "The magnetic cell is twice as large as the crystal's primitive cell. That folds the bands, so the next band can be the same one, brought from another wavevector.", "With a gap under 0.1 eV the masses are unsure, since a slight error in the levels could close it, or change a light mass greatly.", "The remaining notes are on the crystal's structure and ground state.", "Calculated moments can open a gap as narrow as this crystal's in one that is really a metal, as r²SCAN's do in TaSe₂, though a real gap may also be wider."]}, "run_times": {"this_property": ["r²SCAN single point with band energies, 5 runs (10 atoms, 576 k-points, spin-polarised): from 13 s (bands at 69 k-points) to 37 s (bands at 285 k-points) on 16 vCPUs (AMD EPYC), summing to 1.9 min.", "BoltzTraP2, band interpolation and Boltzmann transport (10 atoms, 8 bands, 566 irreducible k-points): 7 s on 4 vCPUs (AMD EPYC).", "Together these used 31 vCPU-minutes."]}}